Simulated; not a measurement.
{"formula": "MgHgSn2P4", "space_group": "I-4", "property": "point defect", "of": {"defect": "Sb on Sn's site", "site": ["Sn", "2d", 0, 0.5, 0.75]}, "method": {"name": "r²SCAN+rVV10 supercell at one k-point, searched from several starting structures in PBEsol, corrected for its size, and set against HSE06's band edges", "program": "VASP 6.6.1, with our DFT code for the band edges and the permittivity, and pydefect 0.10.1 for the correction"}, "notes": ["Charges from +1 to −1 were calculated, in a supercell of 48 atoms whose images lie 10.9 Å apart. There, at one mean-value k-point, away from Γ, VASP relaxed twelve defect structures with PBEsol, and then, with r²SCAN+rVV10, the best at each charge that the defect held. A relaxation stops, often at its first step in the second functional, once it is predicted to gain under 4 meV more in the first or 8 meV in the second, and that gain is counted. One that runs out of steps may have up to 50 meV left. The size correction (after Kumagai and Oba) uses a static permittivity of 13.6 to 13.9 by axis. Of two sites it is on the one that is lowest at a charge of +1, by 0.00 eV in PBEsol. Its other charges were started only there, and on another site its levels may differ.", "Only the nearest neighbours are listed, so longer bonds may be left out.", "The remaining notes are on the crystal's structure and ground state.", "Without spin–orbit coupling, a narrow gap in r²SCAN+rVV10 of a compound of Sb, Te, Hg or Tl can be too wide as well as too narrow."], "caution": "Some of these results are doubtful; see the notes after them.", "values": {"host_band_gap_eV": 1.35, "stable_charges": [1, 0], "transition_levels": [{"charges": "+1/0", "above_valence_band_eV": 1.33, "below_conduction_band_eV": 0.02}], "formation_energy_with_fermi_level_at_valence_band_top_eV": {"+1": 0.26, "0": 1.59, "-1": 3.18}, "formation_energy_with_fermi_level_in_mid_gap_eV": 0.94, "growth_for_these_energies": {"favours_the_defect": "most", "chemical_potentials_from_elements_at_0_K_eV": {"Sb": -0.02, "Sn": 0.0}, "in_equilibrium_with": ["the phases into which the crystal would decompose, in its place", "elemental Sn", "solid SnSb from the Materials Project"]}, "unpaired_electrons": {"+1": 0, "0": 1}}, "structure": {"cell": {"a": 5.889, "c": 11.505}, "sites": [["Mg", "2a", 0, 0, 0], ["Hg", "2c", 0, 0.5, 0.25], ["Sn", "2b", 0, 0, 0.5], ["Sn", "2d", 0, 0.5, 0.75], ["P", "8g", 0.2457, 0.2527, 0.6237]], "relaxed_in": "r²SCAN+rVV10", "starting_structure": "a calculated one from the Open Quantum Materials Database"}, "ground_state": {"method": "r²SCAN+rVV10", "program": "our DFT code", "energy_above_hull_meV_per_atom": 43, "magnetic_order": "none"}, "notes_on_the_results": {"notes": ["Aligned by the mean electrostatic potential, HSE06's valence-band top lies 0.23 eV below r²SCAN+rVV10's, and its conduction-band bottom 0.13 eV above r²SCAN+rVV10's, whose gap is 0.98 eV with the supercell's settings. These values leave out spin–orbit coupling, which narrows the ground state's gap by 0.02 eV. Unless it is said below, a deep level stays put while those edges move, so its depth changes by that edge's shift.", "No negative state was found to be stable in the gap (though the crossing (0/−1) lies only 0.24 eV inside the conduction band).", "At a charge of +1, it has 4 P at 2.51 Å, where Sn had 4 P at 2.51 Å. At a charge of 0, with one unpaired electron and 79% of the atoms' spin on four P and one Sb, it has 4 P at 2.57 to 2.59 Å, where Sn had 4 P at 2.51 Å.", "These energies put the crystal 43 meV per atom above its competing phases of other formulas, so it is taken as level with them, which narrows the chemical potentials' range or fixes them.", "These further numbers aren't settled. At a charge of 0 the search for a trapped electron found one that is bound by 0.09 eV, but only 21% of it lies on its leading atom. The distortion that traps the electron costs 0.26 eV, so that its light would peak at 1.00 eV."], "on_the_method": {"known_error": "Twenty donors' levels were 0.15 eV from measured ones on average, but the seven deeper than 0.1 eV were 0.4 off and the worst 1.4; formation energies were 0.5 eV off for Schottky and Frenkel pairs, nearly all in halides, and a like calculation of neutral oxygen vacancies was 0.8 eV off."}}, "run_times": {"this_property": ["Our DFT code, r²SCAN single point, 2 runs (8 atoms): 6 s (4×4×4 k-mesh) and 10 s (200 k-points) on 4 vCPUs (AMD EPYC).", "Our DFT code, r²SCAN single point with band energies, 2 runs (8 atoms, 4×4×4 k-mesh): 6 s (bands at 18 k-points) and 11 s (bands at 62 k-points) on 4 vCPUs (AMD EPYC).", "Our DFT code, HSE06 single point with band energies (8 atoms, 75 k-points, bands at 2 k-points): 27 s on 16 vCPUs (AMD EPYC 9R45).", "Our DFT code, r²SCAN single point with band energies (8 atoms, 5×5×5 k-mesh, bands at 4 k-points): 28 s on 4 vCPUs (AMD EPYC 7R43).", "Our DFT code, r²SCAN DFPT Γ-point phonons, permittivity and Born charges with their ground state (8 atoms, 128 k-points, 9×9×9 k-mesh for the density and further k-points of its own for the field's response): 85 s on 16 vCPUs (Intel Xeon).", "pydefect, finite-size charge corrections, 15 runs: 2 to 3 s each on 4 vCPUs (AMD EPYC), summing to 31 s.", "Its runs, timed or not, include those on the perfect crystal, and any on an element, but not those behind its hull of competing phases."]}}